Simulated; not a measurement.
{"series": "Permittivity and gap: rutile TiO₂ with n times 2 Al for Ti and 1 O vacancy, in the lowest arrangement found, as a (001) film clamped to the lattice of RuO₂", "what_changes": "the share", "about": "These values are gathered from the members' own records, and the series may have further members that aren't given here. A pair of members is compared in the methods that have both. The methods disagree on it if two put it in opposite orders, each by more than any stated margin, and it's otherwise too close to tell if one is within that margin. Signs are counted likewise. A percentage is null where the mean size is within the margin. Agreement between methods doesn't show that they're right.", "quantities": [{"quantity": "1000 over the static permittivity normal to the film", "methods_and_checks": [{"for": ["n = 0"], "about": "DFT in VASP at 0 K, in small ordered cells, from structures that the learned potential PET-MAD proposed. Each functional has its own relaxations. A ferroelectric cell's permittivity is that of one frozen domain. So a dopant or strain that makes it more polar can lower it here, and yet raise it at room temperature, by bringing the Curie point nearer. No such permittivity has a check against measurements. Of the checks against measurements that bear on such cells, r²SCAN+rVV10 passed 1 and missed 3, as the members' records say. Undoped rutile TiO₂ is much too soft here. Its permittivity in r²SCAN+rVV10 is about 270 along a and 440 along c, against a measured 90 and 167 at room temperature, and 115 and 251 at 4 K (Samara and Peercy). So it probably turns polar too readily with strain or dopants. In PBEsol even the stress-free crystal distorts, by its vibration at (½, ½, ¼), which the real one doesn't."}, {"for": ["n = 1 in 16 formula units, Ti₁₄Al₂O₃₁", "n = 1 in 8 formula units, Ti₆Al₂O₁₅"], "about": "DFT in VASP at 0 K, in small ordered cells, from structures that the learned potential PET-MAD proposed. Each functional has its own relaxations. A ferroelectric cell's permittivity is that of one frozen domain. So a dopant or strain that makes it more polar can lower it here, and yet raise it at room temperature, by bringing the Curie point nearer. No such permittivity has a check against measurements. Of the checks against measurements that bear on such cells, r²SCAN+rVV10 passed 1 and missed 4, as the members' records say. It missed the check of changes with doping and alloying. A doped cell is one arrangement in one shape of cell, either of which can decide the sign of a change. Undoped rutile TiO₂ is much too soft here. Its permittivity in r²SCAN+rVV10 is about 270 along a and 440 along c, against a measured 90 and 167 at room temperature, and 115 and 251 at 4 K (Samara and Peercy). So it probably turns polar too readily with strain or dopants. In PBEsol even the stress-free crystal distorts, by its vibration at (½, ½, ¼), which the real one doesn't."}], "members": [{"member": "n = 0", "r²SCAN+rVV10": 4.0, "LDA": 4.9}, {"member": "n = 1 in 16 formula units, Ti₁₄Al₂O₃₁", "note": "By formal charges, its ions' shifts give a polarisation in µC/cm² of 7.4 in r²SCAN+rVV10, 7.3 in PBEsol and 7.4 in the LDA. Its own record lists a doubt.", "r²SCAN+rVV10": 3.1, "LDA": 3.8}, {"member": "n = 1 in 8 formula units, Ti₆Al₂O₁₅", "note": "As the cell repeats, its added Al atoms form endless sheets of sites under 4.7 Å apart. By formal charges, its ions' shifts give a polarisation in µC/cm² of 11.2 in r²SCAN+rVV10, 12.4 in PBEsol and 10.5 in the LDA. Since the film keeps the shear of its dopants' order, lengths in its plane differ by up to 1.5% in r²SCAN+rVV10 from those of an unsheared film on that electrode, whose permittivity could differ by tens of percent. Its own record lists a doubt.", "r²SCAN+rVV10": 15.7, "LDA": 15.8}], "agreement": {"margin": 0.4, "all methods": {"on_each_member's_sign": {"agree": 2, "disagree": 0, "too_close_to_tell": 1}, "on_each_pair's_order": {"agree": 3, "disagree": 0}}, "LDA against r²SCAN+rVV10": {"on_each_member's_sign": {"agree": 3, "disagree": 0}, "on_each_pair's_order": {"agree": 3, "disagree": 0}, "mean_difference": 0.567, "mean_absolute_difference_as_percent_of_the_mean_size": 7.5, "mean_absolute_difference_in_changes_between_members_as_percent_of_their_mean_size": 6.3}}}, {"quantity": "1000 over the mean static permittivity"}, {"quantity": "the permittivity between fields of ±1 MV/cm normal to the film", "methods_and_checks": [{"for": ["n = 0"], "about": "DFT in VASP at 0 K, in small ordered cells, from structures that the learned potential PET-MAD proposed. Each functional has its own relaxations. Of the checks against measurements that bear on such cells, r²SCAN+rVV10 passed none and missed 1, as the members' records say."}, {"for": ["n = 1 in 16 formula units, Ti₁₄Al₂O₃₁", "n = 1 in 8 formula units, Ti₆Al₂O₁₅"], "about": "DFT in VASP at 0 K, in small ordered cells, from structures that the learned potential PET-MAD proposed. Each functional has its own relaxations. Of the checks against measurements that bear on such cells, r²SCAN+rVV10 passed none and missed 1, as the members' records say. A doped cell is one arrangement in one shape of cell, either of which can decide the sign of a change."}], "members": [{"member": "n = 0", "r²SCAN+rVV10": 221.0, "LDA": 190.0}, {"member": "n = 1 in 16 formula units, Ti₁₄Al₂O₃₁", "note": "Its own record lists a doubt.", "r²SCAN+rVV10": 190.0, "LDA": 181.0}, {"member": "n = 1 in 8 formula units, Ti₆Al₂O₁₅", "note": "As the cell repeats, its added Al atoms form endless sheets of sites under 4.7 Å apart. Since the film keeps the shear of its dopants' order, lengths in its plane differ by up to 1.5% in r²SCAN+rVV10 from those of an unsheared film on that electrode, whose permittivity could differ by tens of percent. Its own record lists a doubt.", "r²SCAN+rVV10": 62.8, "LDA": 62.7}], "agreement": {"margin": 5.7, "all methods": {"on_each_member's_sign": {"agree": 3, "disagree": 0}, "on_each_pair's_order": {"agree": 3, "disagree": 0}}, "LDA against r²SCAN+rVV10": {"on_each_member's_sign": {"agree": 3, "disagree": 0}, "on_each_pair's_order": {"agree": 3, "disagree": 0}, "mean_difference": -13.4, "mean_absolute_difference_as_percent_of_the_mean_size": 8.5, "mean_absolute_difference_in_changes_between_members_as_percent_of_their_mean_size": 19.5}}}, {"quantity": "the gap, in eV", "methods_and_checks": [{"for": ["n = 0"], "about": "DFT in VASP at 0 K, in small ordered cells, from structures that the learned potential PET-MAD proposed. Each functional has its own relaxations, but for the hybrids and any G₀W₀, which are on the r²SCAN+rVV10 structures. Of the checks against measurements that bear on such cells, HSE06 passed 1 and missed none, as the members' records say."}, {"for": ["n = 1 in 16 formula units, Ti₁₄Al₂O₃₁", "n = 1 in 8 formula units, Ti₆Al₂O₁₅"], "about": "DFT in VASP at 0 K, in small ordered cells, from structures that the learned potential PET-MAD proposed. Each functional has its own relaxations, but for the hybrids and any G₀W₀, which are on the r²SCAN+rVV10 structures. Of the checks against measurements that bear on such cells, HSE06 passed 1 and missed none, as the members' records say. A doped cell is one arrangement in one shape of cell, either of which can decide the sign of a change."}], "members": [{"member": "n = 0", "r²SCAN+rVV10": 2.25, "LDA": 1.86, "HSE06": 3.48, "dielectric-dependent hybrid": 3.04}, {"member": "n = 1 in 16 formula units, Ti₁₄Al₂O₃₁", "note": "Its own record lists a doubt.", "r²SCAN+rVV10": 2.36, "LDA": 1.94, "HSE06": 3.56, "dielectric-dependent hybrid": 3.33}, {"member": "n = 1 in 8 formula units, Ti₆Al₂O₁₅", "note": "As the cell repeats, its added Al atoms form endless sheets of sites under 4.7 Å apart. Since the film keeps the shear of its dopants' order, lengths in its plane differ by up to 1.5% in r²SCAN+rVV10 from those of an unsheared film on that electrode, whose permittivity could differ by tens of percent. Its own record lists a doubt.", "r²SCAN+rVV10": 2.6, "LDA": 2.18, "HSE06": 3.85, "dielectric-dependent hybrid": 3.8}], "agreement": {"margin": 0.02, "all methods": {"on_each_member's_sign": {"agree": 3, "disagree": 0}, "on_each_pair's_order": {"agree": 3, "disagree": 0}}, "LDA against r²SCAN+rVV10": {"on_each_member's_sign": {"agree": 3, "disagree": 0}, "on_each_pair's_order": {"agree": 3, "disagree": 0}, "mean_difference": -0.41, "mean_absolute_difference_as_percent_of_the_mean_size": 17.1, "mean_absolute_difference_in_changes_between_members_as_percent_of_their_mean_size": 8.6}, "HSE06 against r²SCAN+rVV10": {"on_each_member's_sign": {"agree": 3, "disagree": 0}, "on_each_pair's_order": {"agree": 3, "disagree": 0}, "mean_difference": 1.23, "mean_absolute_difference_as_percent_of_the_mean_size": 51.0, "mean_absolute_difference_in_changes_between_members_as_percent_of_their_mean_size": 14.3}, "dielectric-dependent hybrid against r²SCAN+rVV10": {"on_each_member's_sign": {"agree": 3, "disagree": 0}, "on_each_pair's_order": {"agree": 3, "disagree": 0}, "mean_difference": 0.987, "mean_absolute_difference_as_percent_of_the_mean_size": 41.1, "mean_absolute_difference_in_changes_between_members_as_percent_of_their_mean_size": 117.1}}}]}